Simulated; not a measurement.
{"material": "Ni₃Sn with Cu on 4 of 18 Ni sites and In on 3 of 6 Sn sites", "family": "alloyed compounds of solder joints and wire bonds", "design": {"compound": "Ni3Sn", "pad_additive": "Cu", "pad_percent": 20, "solder_additive": "In", "solder_percent": 50}, "formula": "Ni14Cu4Sn3In3", "started_from": "a measured structure of the plain compound (Lyubimtsev et al., Journal of Alloys and Compounds 340, 167, 2002; Crystallography Open Database 1534846)", "space_group_of_that_start": "P6_3/mmc", "method": "r²SCAN, at 0 K, with the cell and atoms relaxed and without spin–orbit coupling", "check_against_measurements": {"summary": "For plain compounds the change of volume passed its check against diffraction, where differences between two missed by 1.6 percentage points (root mean square, 106 crystals), or 2.1 for those of Fe and Co (19). So did an additive's effect on it in alloys without Fe or Co, missing by 0.8 in 10 series. The heat was compared with calorimetry on 52 crystals, and on 11 additions, whose effects it missed by 3.7 kJ for each mole of atoms, against a bar of 2.5, and the energy above rivals is unchecked.", "properties": {"change of volume": {"bar": "missed, with an error in an additive's effect of 1.01 percentage points in alloys with Fe or Co, the only ones that missed, against a bar of 1 and 1.7 for predicting no change", "least_change_taken_as_resolved": "2.2 percentage points"}, "heat of reaction": {"bar": "missed, with an error in a change of 11 kJ for each mole of atoms, against a bar of 8 and 27 for predicting no change", "least_change_taken_as_resolved": "11.1 kJ/mol of atoms"}}}, "warnings": "The compound is in the lowest of the ordered structures that were tried, which isn't always the one that is known, and it may form only when hot or under pressure. Most measured compounds of Cu, Ni, Fe and Co give out more heat than is calculated, so a positive heat needn't mean that one doesn't form. The rivals are the elements and a list of binary compounds, calculated in the same way, with no solid solutions or ternary compounds. Phonons aren't tested.", "volume_change_on_forming_from_the_solid_elements_percent": -13.46, "heat_of_formation_kJ_per_mole_of_atoms": -9.85, "energy_above_its_rivals_kJ_per_mole_of_atoms": 3.53, "rivals_lowest_mixture_by_shares_of_the_atoms": {"Ni": 0.271, "Cu": 0.167, "Ni3Sn2": 0.312, "NiIn": 0.25}, "largest_move_of_an_atom_on_relaxing_angstrom": 0.08, "largest_strain_of_the_cells_shape_percent": 1.3, "passes_the_test_of_stability": true, "test_of_stability": "On relaxing, no atom moves by over 0.6 Å and the cell's shape strains by at most 12%. The crystal also lies at most 5 kJ for each mole of atoms above its rivals, or, if the compound without additives already lies above its own rivals, at most 5 kJ more than that.", "volume_cubic_angstrom_per_atom": 12.783, "density_g_per_cm3": 9.615, "structure_before_relaxing": {"cell_angstrom": [[6.7734, 0.0, 0.0], [0.5908, 6.7475, 0.0], [0.5908, 0.5413, 6.7258]], "symbols": ["Cu", "Cu", "Ni", "Ni", "Ni", "Ni", "In", "In", "Cu", "Cu", "Ni", "Ni", "Ni", "Ni", "In", "Sn", "Ni", "Ni", "Ni", "Ni", "Ni", "Ni", "Sn", "Sn"], "fractional_positions": [[0.0892, 0.25, 0.4108], [0.9108, 0.75, 0.5892], [0.25587, 0.57747, 0.41667], [0.74413, 0.42253, 0.58333], [0.91667, 0.07747, 0.75587], [0.08333, 0.92253, 0.24413], [0.25, 0.91667, 0.58333], [0.75, 0.08333, 0.41667], [0.75587, 0.91667, 0.07747], [0.57747, 0.41667, 0.25587], [0.92253, 0.24413, 0.08333], [0.4108, 0.0892, 0.25], [0.58333, 0.74413, 0.42253], [0.75, 0.5892, 0.9108], [0.91667, 0.58333, 0.25], [0.41667, 0.75, 0.08333], [0.42253, 0.58333, 0.74413], [0.24413, 0.08333, 0.92253], [0.5892, 0.9108, 0.75], [0.07747, 0.75587, 0.91667], [0.25, 0.4108, 0.0892], [0.41667, 0.25587, 0.57747], [0.58333, 0.25, 0.91667], [0.08333, 0.41667, 0.75]]}, "structure_after_relaxing": {"cell_angstrom": [[6.7426, -0.021, 0.0614], [0.5671, 6.7902, -0.0193], [0.6474, 0.5185, 6.7032]], "symbols": ["Cu", "Cu", "Ni", "Ni", "Ni", "Ni", "In", "In", "Cu", "Cu", "Ni", "Ni", "Ni", "Ni", "In", "Sn", "Ni", "Ni", "Ni", "Ni", "Ni", "Ni", "Sn", "Sn"], "fractional_positions": [[0.09806, 0.24985, 0.40177], [0.90262, 0.75106, 0.59824], [0.25396, 0.57595, 0.42228], [0.74834, 0.42497, 0.58228], [0.92135, 0.07916, 0.75482], [0.08045, 0.92669, 0.24419], [0.25695, 0.91693, 0.58064], [0.7448, 0.08203, 0.42284], [0.76391, 0.91522, 0.07002], [0.57072, 0.41523, 0.26338], [0.91764, 0.24256, 0.08483], [0.41516, 0.08926, 0.24175], [0.58529, 0.73989, 0.41913], [0.74346, 0.58772, 0.91494], [0.92211, 0.58349, 0.24613], [0.40714, 0.75116, 0.0855], [0.42777, 0.58348, 0.73999], [0.23888, 0.08446, 0.92719], [0.5868, 0.90799, 0.75726], [0.07972, 0.75714, 0.91194], [0.25563, 0.40926, 0.0859], [0.41239, 0.25983, 0.57976], [0.58419, 0.25032, 0.90775], [0.08268, 0.41637, 0.75748]]}, "additives_sites": "One ordered arrangement, the lowest that the learned potential PET-MAD found on relaxing candidates. It also gave the starting volume.", "run_times": ["search of arrangements with the learned potential PET-MAD (24 atoms): 85 s on 16 vCPUs (AMD EPYC).", "r²SCAN relaxation of the cell, 2 runs (24 atoms): 2,219 to 2,543 s each on 16 vCPUs (Intel Xeon).", "r²SCAN bands in the DFT code (24 atoms): 195 s on 16 vCPUs (Intel Xeon)."]}